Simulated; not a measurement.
{"layers_of": "CH3CH(CH3)O", "formula": "C3H7O", "series": "Only the coverage changes.", "face": "C54-TiSi₂(131)", "about": "Part of a network of reactions for the thermal atomic layer deposition of TiSi2 on itself. The slab was cut from the crystal at rev-vdW-DF2's lattice (a = 4.805, b = 8.267, c = 8.541 Å), and is 7.5 Å thick, with its lowest 50% of atoms held and Si and Ti outermost. In rev-vdW-DF2 its surface energy is 10% above that of the lowest face that was tried, (111), at chemical potentials midway between those of the film's equilibria with its two neighbouring solids. In rev-vdW-DF2's tests of this slab with Cl, CO and an adatom, a finer k-mesh than the energies' moved an energy of adsorption by up to 0.01 eV (0.8%), a wider cell (where the site was the same) by 0.008 eV (0.5%), and more held layers by 0.01 eV (0.7%), where the percentages are of those energies' mean size. By rev-vdW-DF2's static energies this ending would take up more Si even at the film's Si-poor limit, so a lone fragment here binds to a face that would probably be partly covered. The film is taken to be this form of the crystal, though it may grow in another, or be amorphous.", "method": "Plane-wave PAW DFT in our DFT code. rev-vdW-DF2 made the structures and vibrations, from starts that learned potentials proposed, and r²SCAN+rVV10, optB88-vdW and RPBE are single points on those structures. optB88-vdW is close kin to rev-vdW-DF2, so their agreement shows little. RPBE has no dispersion, so it binds large fragments too weakly, to the slab and to each other. A star marks what is adsorbed. Energies are electronic, with no zero-point energy unless they say so. PET-MAD ran with D3 dispersion. The slab is Ti24Si48, with its lowest 36 atoms held, in a cell of 1.11 nm² by 27.5 Å, with a dipole correction. Its k-mesh is 2×2 shifted for structures and 3×3 shifted for energies, which are extrapolated from a Gaussian smearing of 0.2 eV. Each energy had a search for lower electronic states. rev-vdW-DF2's also tested for a magnet, and the other methods have spin only where it found one. Each layer is the lowest that was found with every copy whole and touching the slab, and with no atom of the slab over about 1.8 Å from its site. It has to repeat with the cell, so an order that doesn't fit is missed. Copies may not come within bonding distance, of about 1.25 single bonds, except by metal, Si or B atoms, or as bare P. Nothing here tests a layer against breaking up, or against a compound of the film.", "known_errors": ["Against 9 binding energies of H, O and small molecules on Ru, Rh and Ir, derived from measurements, the mean absolute error was 0.33 eV (29% of the mean size) in rev-vdW-DF2, 0.49 (43%) in r²SCAN+rVV10, 0.33 (29%) in optB88-vdW and 0.29 (25%) in RPBE. In rev-vdW-DF2, all of them were too strong. RPBE's error is mostly that of NH₃ and two alkanes, which it binds too weakly or not at all. In rev-vdW-DF2, 7 differences between them of over 0.2 eV (0.61 on average) were 25% off, and 100% had the right sign. So rev-vdW-DF2 missed our pass mark (0.2 eV and 25%, with differences under 50% off and 85% right in sign). Trends between faces are barely tested. No measured case had a halogen, a precursor or a large ligand, or was on Mo or a compound.", "Against the 7 densest layers seen in vacuum on Ru and Rh, the mean absolute error was 0.10 of a layer (17% of the mean size) in rev-vdW-DF2, 0.14 (23%) in r²SCAN+rVV10, 0.10 (17%) in optB88-vdW and 0.08 (14%) in RPBE. Ours end where one more molecule binds by under 30 kT, partly at assumed temperatures, and Cl's and Br's were 56% and 31% too dense in rev-vdW-DF2, though slow sticking may limit the measured ones. Against 2 measured falls of binding with coverage on Ru, the mean absolute error was 0.18 eV (41% of the mean size) in rev-vdW-DF2, 0.15 (34%) in r²SCAN+rVV10, 0.18 (40%) in optB88-vdW and 0.07 (16%) in RPBE. So rev-vdW-DF2 met our pass mark (20% in the layers, and 0.2 eV and 50% in the falls). No measured case was of a large ligand, or on Mo or a compound.", "For 42 random fragments and faces, a search twice as long from another seed differed by 0.010 eV a copy on average over 216 counts (4% of their mean change with coverage), and 0.24 at worst, where no atom of the slab had moved by over 0.8 Å. Where one had, it was 0.037 eV a copy on average over 69 counts (11% of their mean change with coverage), and 0.23 at worst.", "In 54 random cases with no spin in the narrower cells, VASP's r²SCAN+rVV10 gave the changes in a copy's mean energy with coverage within 0.011 eV of this program's on average (2.4% of their mean size), and 0.05 eV at worst."], "search": "At each count the learned potential PET-MAD began 48 to 112 relaxations, of ordered and random arrangements and of changes to the lowest. Another learned potential also ranked the lowest, with short anneals. DFT relaxed up to 5 of each count, and a lower one may exist.", "reaction": "3 CH4(g) + H2O(g) → CH3CH(CH3)O* + 3.5 H2(g)", "how_to_read": "A further copy's energy is the mean for those added since the row before. Structures have z from the clean slab's highest atom, and leave out H. Distances between copies leave out H.", "clean_face_in_rev-vdW-DF2": {"sides_Å": [[11.3, 0.0], [-0.33, 9.78]], "repeats_of_its_smallest_cell": 3, "work_function_eV": 4.38, "highest_atoms_Å": "Si 7.23 2.15 -2.34; Si 3.25 8.67 -2.34; Si 10.89 5.41 -2.34; Ti 9.73 1.04 -2.31; Ti 5.75 7.56 -2.31; Ti 2.09 4.30 -2.31; Si 4.61 3.26 -2.24; Si 0.95 0.00 -2.24; Si 8.27 6.52 -2.24; Si 8.34 4.55 -0.61; Si 4.68 1.29 -0.61; Si 0.70 7.81 -0.61; Ti 10.79 3.55 -0.62; Ti 7.13 0.28 -0.62; Ti 3.15 6.81 -0.62; Si 1.98 2.47 -0.55; Si 9.29 8.99 -0.55; Si 5.63 5.73 -0.55; Si 11.26 1.05 -0.03; Si 7.28 7.57 -0.03; Si 3.62 4.31 -0.03; Ti 6.21 3.27 -0.07; Ti 2.55 0.00 -0.07; Ti 9.87 6.53 -0.07; Si 8.75 2.11 0.00; Si 4.76 8.63 0.00; Si 1.10 5.37 0.00"}, "layers": [{"copies": 1, "per_nm²": 0.9, "each_further_copy_eV": {"rev-vdW-DF2": 0.16, "r²SCAN+rVV10": 0.38, "optB88-vdW": 0.01, "RPBE": 1.3, "range": "1.29 eV, 279% of their mean size (0.37 eV without RPBE)", "signs": "too near zero to tell"}, "in_rev-vdW-DF2": {"copies_by_their_bonds": {"O to 1 Ti": 1}, "bonds_to_the_slab_Å": {"O–Ti": "1.78"}, "mean_bader_charge_e": -0.52, "work_function_eV": 4.14, "largest_move_of_a_slab_atom_Å": 0.19, "structure_Å": "C 0.47 -2.08 3.45; C -0.93 -2.64 3.24; C -2.03 -1.62 3.54; O -1.06 -3.07 1.89"}}, {"copies": 2, "per_nm²": 1.8, "each_further_copy_eV": {"rev-vdW-DF2": 0.1, "r²SCAN+rVV10": 0.32, "optB88-vdW": -0.08, "RPBE": 1.35, "range": "1.43 eV, 309% of their mean size (0.40 eV without RPBE)", "signs": "differ"}, "mean_of_all_copies_eV": {"rev-vdW-DF2": 0.13, "r²SCAN+rVV10": 0.35, "optB88-vdW": -0.04, "RPBE": 1.32}, "in_rev-vdW-DF2": {"copies_by_their_bonds": {"O to 1 Ti": 2}, "bonds_to_the_slab_Å": {"O–Ti": "1.78 to 1.79"}, "to_the_nearest_other_copy_Å": "3.88", "mean_bader_charge_e": -0.52, "work_function_eV": 3.98, "largest_move_of_a_slab_atom_Å": 0.2, "structure_Å": "C 11.68 6.99 3.52; C 10.19 7.10 3.24; C 9.66 8.52 3.44; O 9.94 6.70 1.90; C 4.15 1.15 3.45; C 2.71 0.69 3.23; C 1.69 1.80 3.47; O 2.57 0.20 1.91"}}, {"copies": 3, "per_nm²": 2.7, "each_further_copy_eV": {"rev-vdW-DF2": 0.03, "r²SCAN+rVV10": 0.26, "optB88-vdW": -0.17, "RPBE": 1.31, "range": "1.48 eV, 334% of their mean size (0.43 eV without RPBE)", "signs": "differ"}, "mean_of_all_copies_eV": {"rev-vdW-DF2": 0.1, "r²SCAN+rVV10": 0.32, "optB88-vdW": -0.08, "RPBE": 1.32}, "in_rev-vdW-DF2": {"copies_by_their_bonds": {"O to 1 Ti": 3}, "bonds_to_the_slab_Å": {"O–Ti": "1.79"}, "to_the_nearest_other_copy_Å": "3.97 to 4.01", "mean_bader_charge_e": -0.52, "work_function_eV": 3.86, "largest_move_of_a_slab_atom_Å": 0.21, "structure_Å": "C 6.18 5.31 3.40; C 6.53 3.84 3.24; C 7.99 3.54 3.57; O 6.26 3.43 1.91; C 9.77 8.54 3.42; C 10.17 7.08 3.25; C 11.65 6.84 3.56; O 9.91 6.68 1.91; C 4.36 0.35 3.54; C 2.88 0.55 3.25; C 2.44 2.00 3.44; O 2.60 0.16 1.91"}}, {"copies": 4, "per_nm²": 3.6, "each_further_copy_eV": {"rev-vdW-DF2": 0.85, "r²SCAN+rVV10": 0.97, "optB88-vdW": 0.67, "RPBE": 2.65, "range": "1.98 eV, 154% of their mean size (0.30 eV without RPBE)", "signs": "agree"}, "mean_of_all_copies_eV": {"rev-vdW-DF2": 0.28, "r²SCAN+rVV10": 0.48, "optB88-vdW": 0.11, "RPBE": 1.65}, "in_rev-vdW-DF2": {"copies_by_their_bonds": {"O to 1 Ti": 3, "O to 1 Si and 1 Ti": 1}, "bonds_to_the_slab_Å": {"O–Si": "1.76", "O–Ti": "1.79 to 2.11"}, "to_the_nearest_other_copy_Å": "3.04 to 3.76", "mean_bader_charge_e": -0.61, "work_function_eV": 3.56, "largest_move_of_a_slab_atom_Å": 0.22, "structure_Å": "C 6.84 10.06 3.13; C 8.06 10.63 2.42; C 8.68 11.80 3.16; O 7.63 11.07 1.08; C 8.71 6.92 4.03; C 9.41 5.86 3.18; C 10.65 5.28 3.84; O 9.75 6.41 1.93; C 0.48 9.31 3.54; C 1.98 9.33 3.25; C 2.65 7.98 3.50; O 2.19 9.71 1.91; C 5.24 5.25 3.32; C 5.43 3.74 3.19; C 4.13 2.98 3.43; O 5.95 3.42 1.92"}}, {"copies": 5, "per_nm²": 4.5, "each_further_copy_eV": {"rev-vdW-DF2": 1.33, "r²SCAN+rVV10": 1.58, "optB88-vdW": 1.12, "RPBE": 3.38, "range": "2.26 eV, 122% of their mean size (0.46 eV without RPBE)", "signs": "agree"}, "mean_of_all_copies_eV": {"rev-vdW-DF2": 0.49, "r²SCAN+rVV10": 0.7, "optB88-vdW": 0.31, "RPBE": 2.0}, "in_rev-vdW-DF2": {"copies_by_their_bonds": {"O to 1 Ti": 3, "O to 1 Si and 1 Ti": 2}, "bonds_to_the_slab_Å": {"O–Si": "1.80", "O–Ti": "1.81 to 2.20"}, "to_the_nearest_other_copy_Å": "3.40 to 3.51", "mean_bader_charge_e": -0.66, "work_function_eV": 3.38, "largest_move_of_a_slab_atom_Å": 0.39, "structure_Å": "C 7.34 2.21 3.70; C 7.09 3.58 3.08; C 6.50 4.55 4.11; O 6.23 3.44 1.96; C 10.98 0.97 3.26; C 11.36 2.21 2.47; C 10.91 3.49 3.14; O 10.74 2.12 1.15; C 10.31 7.11 4.31; C 9.18 6.79 3.34; C 8.07 7.83 3.38; O 9.68 6.65 2.02; C 4.56 9.27 3.36; C 3.52 10.34 3.04; C 2.69 10.65 4.28; O 2.68 9.94 1.96; C 2.23 6.60 2.99; C 3.26 5.61 2.49; C 3.20 4.29 3.24; O 2.93 5.36 1.09"}}, {"copies": 6, "per_nm²": 5.4, "each_further_copy_eV": {"rev-vdW-DF2": 2.49, "r²SCAN+rVV10": 2.46, "optB88-vdW": 2.27, "RPBE": 5.05, "range": "2.78 eV, 91% of their mean size (0.22 eV without RPBE)", "signs": "agree"}, "mean_of_all_copies_eV": {"rev-vdW-DF2": 0.83, "r²SCAN+rVV10": 0.99, "optB88-vdW": 0.63, "RPBE": 2.51}, "in_rev-vdW-DF2": {"copies_by_their_bonds": {"O to 1 Si and 1 Ti": 3, "O to 1 Ti": 3}, "bonds_to_the_slab_Å": {"O–Si": "1.77 to 1.81", "O–Ti": "1.83 to 2.22"}, "to_the_nearest_other_copy_Å": "3.13 to 3.27", "mean_bader_charge_e": -0.69, "work_function_eV": 3.16, "largest_move_of_a_slab_atom_Å": 0.42, "structure_Å": "C 3.83 6.29 2.78; C 2.37 6.26 2.44; C 1.60 5.34 3.35; O 2.32 5.75 1.07; C 10.35 3.40 3.16; C 9.55 2.33 2.47; C 9.90 0.94 2.91; O 9.86 2.39 1.05; C 6.23 10.18 3.12; C 6.14 8.83 2.45; C 6.54 7.73 3.41; O 7.00 8.82 1.27; C 3.37 -0.42 4.26; C 3.06 0.60 3.18; C 2.04 1.62 3.67; O 2.59 0.00 1.98; C 9.38 6.50 4.41; C 9.84 7.38 3.26; C 11.12 8.11 3.66; O 9.99 6.65 2.05; C 7.19 3.58 4.42; C 6.08 3.92 3.42; C 4.75 3.42 3.97; O 6.30 3.43 2.11"}}, {"copies": 7, "per_nm²": 6.3, "each_further_copy_eV": {"rev-vdW-DF2": 4.63, "r²SCAN+rVV10": 4.73, "optB88-vdW": 4.43, "RPBE": 7.31, "range": "2.88 eV, 55% of their mean size (0.30 eV without RPBE)", "signs": "agree"}, "mean_of_all_copies_eV": {"rev-vdW-DF2": 1.37, "r²SCAN+rVV10": 1.53, "optB88-vdW": 1.18, "RPBE": 3.19}, "in_rev-vdW-DF2": {"copies_by_their_bonds": {"O to 1 Si and 1 Ti": 3, "O to 1 Ti": 3, "O to 1 Si": 1}, "bonds_to_the_slab_Å": {"O–Si": "1.74 to 1.81", "O–Ti": "1.83 to 2.24"}, "to_the_nearest_other_copy_Å": "2.70 to 3.02", "mean_bader_charge_e": -0.71, "work_function_eV": 3.11, "largest_move_of_a_slab_atom_Å": 0.48, "structure_Å": "C 5.53 10.24 2.54; C 6.10 8.84 2.40; C 6.76 8.36 3.68; O 7.03 8.81 1.27; C 9.80 6.68 4.49; C 9.91 7.26 3.07; C 11.23 7.96 2.88; O 9.75 6.36 1.97; C 5.25 3.53 4.38; C 6.34 3.57 3.30; C 7.20 4.81 3.37; O 5.87 3.41 1.98; C 4.38 6.15 2.45; C 2.96 6.62 2.58; C 2.48 6.16 3.96; O 2.26 6.18 1.35; C 9.18 2.29 4.42; C 8.96 1.67 3.04; C 9.90 0.52 2.86; O 9.07 2.59 1.93; C 1.63 1.06 4.37; C 2.81 0.54 3.54; C 3.51 -0.51 4.41; O 2.49 0.11 2.22; C 0.09 4.28 3.38; C 0.77 3.52 2.27; C 2.27 3.34 2.41; O 0.43 4.22 1.04"}}, {"copies": 8, "per_nm²": 7.2, "mean_of_all_copies_eV": {"rev-vdW-DF2": 2.1, "r²SCAN+rVV10": 2.26, "optB88-vdW": 1.89, "RPBE": 4.0}, "in_rev-vdW-DF2": {"copies_by_their_bonds": {"O to 1 Si and 1 Ti": 5, "O to 1 Ti": 3}, "bonds_to_the_slab_Å": {"O–Si": "1.74 to 1.86", "O–Ti": "1.85 to 2.30"}, "to_the_nearest_other_copy_Å": "2.76 to 2.95", "mean_bader_charge_e": -0.74, "work_function_eV": 2.88, "largest_move_of_a_slab_atom_Å": 1.2, "structure_Å": "C 4.93 10.05 2.46; C 5.94 8.95 2.46; C 6.65 8.91 3.82; O 6.87 9.04 1.33; C 10.16 7.08 4.44; C 9.63 7.46 3.05; C 9.83 8.92 2.85; O 10.13 6.71 1.97; C 4.94 2.38 4.97; C 6.35 2.49 4.36; C 7.17 3.22 5.45; O 6.43 2.93 3.00; C 3.27 7.29 2.29; C 1.96 6.58 2.33; C 1.79 5.85 3.65; O 2.07 5.71 1.17; C 10.22 3.97 3.31; C 9.40 3.07 2.44; C 9.12 1.80 3.17; O 9.95 2.65 1.16; C 0.79 0.41 5.07; C 2.08 0.09 4.31; C 2.93 -0.83 5.20; O 1.95 -0.31 2.94; C 1.34 2.61 2.67; C 2.75 2.33 2.26; C 3.58 3.54 2.46; O 2.80 1.78 0.93; C 7.66 5.38 3.35; C 6.35 5.96 2.96; C 5.41 5.94 4.17; O 5.77 5.32 1.78"}}], "denser_layers": "The search stopped once further copies bound over 3.5 eV more weakly than a lone one on PET-MAD. Beyond 6 in the cell further copies bind over 3.5 eV more weakly than a lone one in rev-vdW-DF2, so those rows are forced packings. A real layer may saturate well before that, or take up more by rebuilding the face further.", "lower_structures": ["In rev-vdW-DF2, with 8 in the cell, a start in which one of the slab's atoms left its site ended 0.22 eV a cell lower, so that layer is at best metastable."], "whether_the_methods_agree_on_further_copies": {"margin_eV": 0.05, "on_each_member's_sign": {"agree": 4, "disagree": 2, "too_close_to_tell": 1}, "on_each_pair's_order": {"agree": 18, "disagree": 0, "too_close_to_tell": 3}}, "doubts": ["Some of these results are doubtful; see the notes after them."], "notes_on_the_results": {"doubts": ["With 8 in the cell, atoms of the slab move by up to 1.2 Å, which the listed structures don't show. So those energies include a lifting of atoms or a rebuilding of the face, which wasn't searched for itself. They can lie several eV a cell above the lowest, so no further copy's energy is listed between such a row and the next."]}, "run_times": ["a search for a fragment's layers with the learned potential PET-MAD (160 atoms): 5,325 s on 16 vCPUs (Intel Xeon).", "anneals by molecular dynamics, and relaxations with a learned potential, and not DFT, 8 runs (83 to 160 atoms): 75 to 134 s each on one shared H100.", "relaxations with a learned potential, and not DFT, 8 runs (83 to 160 atoms): 1 to 2 s each on one shared H100.", "rev-vdW-DF2 relaxation of a slab in our DFT code, 35 runs (72 to 160 atoms): 31 to 1,251 s each on 16 vCPUs (AMD EPYC, Intel Xeon).", "rev-vdW-DF2 single point on a slab in our DFT code, with a search for lower electronic states, 10 runs (72 to 160 atoms): 82 to 1,055 s each on 16 vCPUs (AMD EPYC, Intel Xeon).", "r²SCAN+rVV10 single point on a slab in our DFT code, with a search for lower electronic states, 9 runs (72 to 160 atoms): 111 to 455 s each on 16 vCPUs (AMD EPYC, Intel Xeon).", "optB88-vdW single point on a slab in our DFT code, with a search for lower electronic states, 9 runs (72 to 160 atoms): 37 to 175 s each on 16 vCPUs (AMD EPYC, Intel Xeon).", "RPBE single point on a slab in our DFT code, with a search for lower electronic states, 9 runs (72 to 160 atoms): 30 to 70 s each on 16 vCPUs (AMD EPYC)."]}